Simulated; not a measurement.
{"material": "amorphous SiO₂/largely crystalline HfO₂ with an oxide layer of 75% Pr and 25% Sr", "family": "dipole layers between amorphous silica and largely crystalline hafnia", "design": {"dopant": "Sr", "codopant": "Pr", "share": 75}, "added_cations_1e14_per_cm2": {"Pr": 5.44, "Sr": 1.81}, "method": "Learned potentials made this structure. NEP89 quenched the two films, and PET-MAD relaxed them, and then, with every mass set to 25 u, melted the middle of the stack at 5000 K, held it at 3200 K for 4.5 ps, cooled it to 1400 K in 9 ps and then to 100 K, and relaxed it. r²SCAN in our DFT code at 500 eV (PAW, Γ point, dipole correction) then relaxed it for up to 12 steps, towards 0.12 eV/Å. Atoms tagged 0 stayed where the potentials put them, and those tagged 2 moved as one body. The undoped stacks' and crystalline oxides' values were calculated beforehand in our DFT code, with the same PAW files. A threshold shift is the vacuum step of a blank, which is the same stack with a layer of HfO₂, less this stack's. The learned potential is poor for open 4f shells, so it melted La in place of Pr, and only the DFT relaxation tells the two apart. There Pr is trivalent, with its 4f electrons held in the core, so their levels are left out of the gap.", "check_against_measurements": "This method missed its check: for six elements, differences between mean shifts were 0.32 V off, where 0.25 was allowed and predicting no change gives 0.44. That supports a large change's direction, and not its size. The other quantities are unchecked. No measured shift was compared for Pr. Measured with Sr alone, in other stacks: the most negative of five caps of unknown dose (Kirsch et al., Applied Physics Letters, 2008), whose shifts were 0.25 to 0.6 V in size (Sivasubramani et al., VLSI Symposium 2007).", "limits": "There is no silicon channel, gate metal or fixed charge, and the layer was put at the interface by hand. The potentials have no explicit long-range electrostatics. PET-MAD's energies favour large dipoles more than r²SCAN's do, so it probably exaggerates differences between layers. The slab's free faces can set its gap. The melt's height is fixed by an assumed volume for each oxide, which the added thickness mostly repeats.", "note": "This is one small glass. Its step scatters from glass to glass by 0.6 to 1.2 V, depending on the layer, so only the mean of many is a prediction. A state's shares are as our DFT code divides it among the atoms, and another division would give other shares.", "caution": "Some of these results are doubtful; see the notes after them.", "zero_of_the_shifts": "The blank only adds HfO₂ to HfO₂, which should shift nothing, yet its vacuum step lies 0.26 ± 0.05 V from that of the stack with no layer, for an unknown cause. So the zero of these shifts is unsure by about that much, and those from the blank were mostly more negative than the measured ones.", "threshold_shift_of_all_cells_V": {"mean": -0.801, "standard_error": 0.067, "cells": 128, "mean_from_the_stack_with_no_layer": -0.536}, "r2SCAN": {"vacuum_step_hafnia_less_silica_eV": -1.027, "slab_gap_eV": 4.521, "highest_filled_state_shares": {"O": 0.95, "Si": 0.0, "Hf": 0.04, "Sr": 0.0, "Pr": 0.0}, "lowest_empty_state_shares": {"O": 0.62, "Si": 0.04, "Hf": 0.13, "Sr": 0.04, "Pr": 0.17}, "threshold_shift_V": -1.358, "largest_force_left_eV_per_angstrom": 0.353, "dopants": {"Pr": {"effective_coordination_number": 6.17, "oxygen_bond_angstrom": 2.432, "share_of_its_oxygens_on_Si": 0.44, "share_of_its_oxygens_on_Hf": 0.56}, "Sr": {"effective_coordination_number": 5.98, "oxygen_bond_angstrom": 2.598, "share_of_its_oxygens_on_Si": 0.79, "share_of_its_oxygens_on_Hf": 0.29}}, "Si_O_Si_bridges": 42, "oxygens_on_one_Si": 12, "O_O_bonds": 0}, "structure_from_the_learned_potentials": {"cell_angstrom": [10.5, 10.5, 29.0], "elements": "O Si Si Si O O O Si O O O Si Si O Si O Si Si Si O Si O O Si O O O Si Si O O O O O Si O O Si O O Si O O O O Si O O Si O O O O Si O Si O O O Si Si O O Si O O O O O O O O Hf O O Hf O O O O Hf O O Hf Hf O Hf O O O Hf O Hf O O O O O Hf O Hf O O O Hf O O Hf O O Hf Hf O O Hf O O O O Hf Hf O O O O Hf O Hf O O Hf O O O Hf O O O Hf O Hf O O Hf O Sr O O O Pr Pr Sr O Pr Pr Pr Pr O O O O O O", "tags": "1110001111100100011011100101100111000101100000110010101100000111001000012121221112122112221111122121211122121111212222112211112222121122222211211111111111111111111", "positions_angstrom": [[2.071, 4.047, 10.894], [3.535, 3.457, 11.043], [6.412, 7.337, 9.164], [1.159, 3.825, 5.966], [6.919, 7.622, 5.982], [6.469, 1.469, 6.203], [10.236, 4.351, 10.018], [0.692, 4.713, 11.302], [9.632, 9.093, 13.228], [8.068, 9.771, 10.913], [4.087, 10.059, 11.257], [8.874, 3.632, 6.291], [10.361, 4.846, 8.467], [3.897, 5.307, 14.563], [3.841, 4.795, 5.77], [1.033, 4.197, 7.553], [7.846, 0.888, 6.88], [8.185, 0.71, 10.082], [3.973, 9.039, 10.0], [4.77, 3.497, 5.371], [7.204, 6.222, 11.9], [1.538, 10.436, 10.665], [10.03, 2.055, 16.456], [8.081, 8.376, 6.865], [1.217, 0.791, 8.203], [7.64, 7.686, 12.484], [1.856, 8.238, 7.383], [4.411, 5.262, 13.063], [0.484, 0.013, 9.4], [8.982, 2.022, 6.585], [10.392, 9.069, 8.835], [4.275, 3.689, 12.479], [5.393, 8.328, 9.922], [7.336, 10.2, 13.465], [2.26, 1.358, 7.1], [3.602, 4.779, 7.369], [3.718, 9.927, 8.593], [8.189, 9.249, 12.474], [2.317, 4.683, 5.177], [9.808, 0.937, 9.979], [2.817, 0.592, 11.421], [7.567, 8.204, 8.425], [1.594, 2.268, 5.951], [10.159, 4.002, 5.34], [4.715, 6.122, 5.448], [6.066, 3.047, 6.254], [1.993, 7.92, 13.194], [7.568, 1.832, 11.051], [0.318, 7.854, 7.859], [0.245, 6.421, 8.633], [0.908, 6.334, 11.481], [8.157, 9.908, 6.324], [2.779, 7.996, 10.445], [4.162, 3.597, 8.311], [0.304, 4.114, 12.747], [2.301, 7.175, 11.796], [7.372, 3.883, 5.73], [3.384, 2.216, 7.912], [7.768, 0.681, 8.466], [3.17, 9.232, 7.217], [5.41, 7.195, 6.458], [4.348, 4.09, 9.821], [6.941, 6.324, 10.296], [3.66, 0.244, 16.241], [5.585, 6.609, 7.973], [2.811, 0.039, 6.324], [4.093, 0.448, 17.864], [9.612, 7.793, 6.738], [8.996, 4.578, 7.614], [4.389, 8.449, 6.526], [5.712, 3.369, 7.826], [1.612, 3.41, 18.178], [4.072, 0.059, 23.394], [1.662, 5.326, 20.019], [5.544, 0.06, 22.009], [2.904, 0.034, 19.691], [2.779, 8.816, 23.766], [8.064, 7.058, 21.815], [6.868, 0.325, 18.079], [1.714, 7.2, 18.108], [0.316, 1.77, 18.411], [8.068, 3.559, 21.816], [6.934, 8.841, 20.057], [4.072, 3.559, 23.397], [6.656, 5.312, 22.3], [1.659, 8.798, 20.152], [0.443, 5.382, 18.303], [5.539, 7.06, 22.007], [10.473, 1.809, 23.817], [10.472, 8.81, 23.819], [5.58, 1.873, 18.565], [6.876, 5.198, 20.164], [8.327, 3.659, 19.745], [6.869, 1.901, 20.145], [4.457, 3.566, 18.152], [2.819, 0.06, 21.808], [5.22, 8.808, 23.822], [2.493, 1.261, 15.731], [9.324, 3.559, 23.397], [6.938, 6.81, 18.153], [1.406, 5.314, 22.295], [10.248, 1.412, 13.981], [9.684, 6.995, 18.038], [5.095, 0.368, 15.538], [1.409, 1.811, 22.294], [0.288, 7.062, 22.004], [9.426, 8.821, 19.776], [6.659, 1.809, 22.302], [4.12, 8.832, 19.587], [9.389, 1.847, 19.822], [5.58, 5.271, 18.573], [8.334, 7.068, 19.647], [5.544, 3.56, 22.01], [4.171, 5.344, 19.995], [1.408, 8.812, 22.292], [0.293, 0.061, 22.003], [10.47, 5.311, 23.819], [5.217, 5.311, 23.823], [0.081, 8.978, 16.099], [2.985, 3.53, 19.681], [9.322, 7.06, 23.396], [8.07, 0.053, 21.816], [1.481, 0.079, 18.248], [3.141, 9.195, 16.037], [1.64, 1.807, 20.162], [8.218, 0.03, 19.644], [2.817, 3.562, 21.812], [9.327, 0.057, 23.396], [8.03, 5.312, 23.77], [8.033, 1.812, 23.771], [0.25, 8.836, 18.154], [2.777, 5.316, 23.766], [1.094, 5.276, 16.269], [9.571, 3.822, 18.084], [6.657, 8.81, 22.3], [2.812, 7.069, 21.81], [0.291, 3.562, 22.004], [2.78, 1.812, 23.765], [4.069, 7.062, 23.395], [5.22, 1.809, 23.822], [3.01, 7.104, 19.675], [4.295, 6.698, 17.815], [8.03, 8.809, 23.773], [8.46, 3.359, 16.356], [9.455, 0.037, 17.978], [5.376, 1.053, 13.338], [7.562, 2.163, 15.044], [5.921, 5.741, 12.786], [8.381, 5.205, 12.24], [1.255, 9.956, 14.215], [2.754, 6.844, 15.933], [9.843, 6.521, 13.745], [3.494, 6.111, 12.034], [8.735, 0.119, 15.457], [5.648, 8.775, 17.928], [8.705, 2.892, 12.85], [1.186, 3.119, 15.027], [6.999, 3.565, 17.985], [3.435, 1.898, 10.721], [4.167, 1.767, 19.981], [9.167, 4.47, 14.997], [9.445, 5.357, 19.983], [2.686, 0.864, 12.976]]}, "structure_after_r2SCAN": {"cell_angstrom": [10.5, 10.5, 29.0], "elements": "O Si Si Si O O O Si O O O Si Si O Si O Si Si Si O Si O O Si O O O Si Si O O O O O Si O O Si O O Si O O O O Si O O Si O O O O Si O Si O O O Si Si O O Si O O O O O O O O Hf O O Hf O O O O Hf O O Hf Hf O Hf O O O Hf O Hf O O O O O Hf O Hf O O O Hf O O Hf O O Hf Hf O O Hf O O O O Hf Hf O O O O Hf O Hf O O Hf O O O Hf O O O Hf O Hf O O Hf O Sr O O O Pr Pr Sr O Pr Pr Pr Pr O O O O O O", "tags": "1110001111100100011011100101100111000101100000110010101100000111001000012121221112122112221111122121211122121111212222112211112222121122222211211111111111111111111", "positions_angstrom": [[2.015, 3.881, 10.86], [3.527, 3.464, 11.014], [6.405, 7.337, 9.144], [1.159, 3.825, 5.966], [6.919, 7.622, 5.982], [6.469, 1.469, 6.203], [10.225, 4.312, 9.994], [0.703, 4.698, 11.253], [9.34, 9.179, 13.071], [7.833, 9.75, 10.832], [4.089, 10.039, 11.233], [8.874, 3.632, 6.291], [10.361, 4.846, 8.467], [3.892, 5.627, 14.472], [3.841, 4.795, 5.77], [1.033, 4.197, 7.553], [7.846, 0.888, 6.88], [8.099, 0.681, 10.068], [3.987, 9.038, 9.973], [4.77, 3.497, 5.371], [7.18, 6.171, 11.784], [1.541, 10.516, 10.659], [9.547, 2.18, 15.998], [8.081, 8.376, 6.865], [1.217, 0.791, 8.203], [7.386, 7.656, 12.391], [1.856, 8.238, 7.383], [4.407, 5.34, 13.0], [0.457, 0.026, 9.401], [8.982, 2.022, 6.585], [10.392, 9.069, 8.835], [4.129, 3.758, 12.496], [5.397, 8.319, 9.917], [6.93, 10.025, 13.413], [2.26, 1.358, 7.1], [3.602, 4.779, 7.369], [3.718, 9.927, 8.593], [7.868, 9.215, 12.375], [2.317, 4.683, 5.177], [9.741, 0.865, 10.04], [2.89, 0.64, 11.338], [7.567, 8.204, 8.425], [1.594, 2.268, 5.951], [10.159, 4.002, 5.34], [4.715, 6.122, 5.448], [6.066, 3.047, 6.254], [1.89, 7.945, 13.025], [7.422, 1.808, 10.975], [0.318, 7.854, 7.859], [0.245, 6.421, 8.633], [0.994, 6.291, 11.299], [8.157, 9.908, 6.324], [2.744, 8.037, 10.332], [4.162, 3.597, 8.311], [0.289, 4.202, 12.713], [2.311, 7.185, 11.665], [7.372, 3.883, 5.73], [3.384, 2.216, 7.912], [7.768, 0.681, 8.466], [3.17, 9.232, 7.217], [5.41, 7.195, 6.458], [4.312, 4.159, 9.806], [6.884, 6.243, 10.198], [3.296, 0.576, 15.822], [5.585, 6.609, 7.973], [2.811, 0.039, 6.324], [3.622, 0.432, 17.442], [9.612, 7.793, 6.738], [8.996, 4.578, 7.614], [4.389, 8.449, 6.526], [5.712, 3.369, 7.826], [1.093, 3.53, 17.519], [3.455, 0.215, 22.803], [1.082, 5.46, 19.429], [4.927, 0.216, 21.418], [2.415, 0.19, 19.165], [2.162, 8.972, 23.175], [7.447, 7.214, 21.224], [6.415, 0.431, 17.436], [1.227, 7.343, 17.577], [-0.203, 1.878, 17.925], [7.451, 3.715, 21.225], [6.358, 8.996, 19.488], [3.455, 3.715, 22.806], [6.039, 5.468, 21.71], [1.064, 8.928, 19.579], [-0.102, 5.552, 17.722], [4.922, 7.216, 21.416], [9.856, 1.965, 23.226], [9.856, 8.966, 23.228], [5.031, 2.014, 17.797], [6.286, 5.338, 19.564], [7.738, 3.797, 19.169], [6.279, 2.048, 19.492], [3.899, 3.746, 17.534], [2.202, 0.216, 21.217], [4.603, 8.964, 23.231], [1.9, 1.266, 15.438], [8.707, 3.715, 22.806], [6.427, 6.944, 17.551], [0.789, 5.47, 21.704], [10.062, 1.479, 13.587], [9.174, 7.175, 17.472], [4.58, 1.543, 15.516], [0.792, 1.967, 21.703], [-0.329, 7.218, 21.413], [8.856, 8.958, 19.259], [6.042, 1.965, 21.711], [3.559, 8.953, 19.14], [8.809, 1.977, 19.263], [5.031, 5.418, 17.954], [7.779, 7.213, 19.072], [4.927, 3.716, 21.419], [3.621, 5.467, 19.41], [0.791, 8.968, 21.701], [-0.324, 0.217, 21.412], [9.854, 5.467, 23.228], [4.6, 5.467, 23.232], [0.012, 9.063, 15.633], [2.454, 3.676, 19.079], [8.705, 7.216, 22.806], [7.453, 0.209, 21.225], [0.996, 0.23, 17.767], [3.294, 9.5, 15.354], [1.074, 2.009, 19.601], [7.654, 0.176, 19.062], [2.2, 3.718, 21.222], [8.71, 0.213, 22.805], [7.413, 5.468, 23.179], [7.416, 1.968, 23.18], [-0.18, 8.955, 17.744], [2.16, 5.472, 23.175], [0.633, 5.571, 15.694], [9.046, 3.964, 17.558], [6.04, 8.966, 21.709], [2.195, 7.225, 21.22], [-0.326, 3.718, 21.413], [2.163, 1.968, 23.174], [3.452, 7.217, 22.804], [4.604, 1.965, 23.232], [2.496, 7.226, 19.139], [3.776, 6.91, 17.318], [7.413, 8.965, 23.182], [7.935, 3.425, 15.862], [9.012, 0.119, 17.449], [5.332, 1.278, 13.176], [7.303, 2.214, 14.416], [5.986, 5.509, 12.676], [8.511, 5.356, 12.014], [1.03, 10.138, 13.746], [2.356, 7.174, 15.446], [9.702, 6.631, 13.771], [3.588, 6.217, 11.903], [8.57, 0.188, 15.05], [5.116, 8.914, 17.458], [8.631, 3.038, 12.536], [0.836, 3.276, 14.879], [6.455, 3.725, 17.362], [3.618, 1.903, 10.659], [3.604, 1.956, 19.32], [8.727, 4.591, 14.647], [8.861, 5.518, 19.408], [2.724, 0.985, 12.87]]}, "notes_on_the_results": {"known_limit": "Where our DFT code holds a lanthanide's 4f shell in the core, it uses pslibrary's PAW files with an added f projector. That projector was set by agreement with VASP, so a repeat in VASP isn't wholly independent. "}, "run_times": ["melt and quench of 2 cells with the learned potential PET-MAD, 64 runs (163 atoms): 2,326 to 5,967 s each on 4 vCPUs (AMD EPYC, Intel Xeon).", "r²SCAN relaxation in our DFT code, 128 runs (163 atoms): 181 to 1,067 s each on 16 vCPUs (AMD EPYC, Intel Xeon).", "HSE06 single point in our DFT code, 4 runs (163 atoms): 485 to 1,467 s each on 16 vCPUs (AMD EPYC, Intel Xeon)."]}